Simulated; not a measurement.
{"formula": "Eu2BrClF2", "space_group": "P4mm", "property": "effective masses", "method": {"name": "r²SCAN without spin–orbit coupling or phonons, as the bare bands' conductivity masses, averaged over each edge's carriers at 300 K", "program": "The DFT code and BoltzTraP2 26.3.1", "known_error": "We have no test on magnets or on bands as narrow as its holes', whose masses depend strongly on the functional, and whose real carriers often hop as small polarons."}, "notes": ["A carrier's mass is the harmonic mean over directions.", "The distance to the next band is the least at one k-point, among the states within 0.1 eV of the edge.", "A density-of-states mass is that of one band with both spins which would hold as many carriers.", "Spin–orbit coupling on its heavy atoms can change the masses markedly.", "The moments are held in their order, which a real crystal may have lost at 300 K. Another order, even of nearly the same energy, can halve or double a heavy mass.", "Values are capped at 50 mₑ. A heavier mass is only rough, and the interpolation's noise can make it far too light.", "r²SCAN puts europium's filled 4f states too high, so the holes here may be theirs where a real crystal's aren't.", "The remaining notes are on the crystal's structure and ground state.", "r²SCAN can make the volume of a compound of divalent Eu 5% too small.", "r²SCAN puts europium's filled 4f states too high, so the real gap may be much wider than r²SCAN's.", "r²SCAN can choose the wrong magnetic order, or give one to a crystal that really has none."], "caution": "Some of these results are doubtful; see the notes after them.", "values": {"electron_mass_mₑ": 0.63, "electron_masses_by_direction_mₑ": {"in the ab plane": 0.52, "along c": 1.1}, "electron_density_of_states_mass_mₑ": 0.42, "effective_density_of_conduction_states_at_300_K_per_cm3": 6.8e+18, "conduction_bottom_at": "Γ", "distance_to_the_next_conduction_band_of_its_spin_eV": 0.52, "distance_to_the_conduction_bottom_of_the_other_spin_eV": 0.34, "hole_mass_mₑ": "over 50", "hole_masses_by_direction_mₑ": {"in the ab plane": "over 50", "along c": "over 50"}, "hole_density_of_states_mass_mₑ": 41, "effective_density_of_valence_states_at_300_K_per_cm3": 6.6e+21, "valence_top_at": "A", "distance_to_the_next_valence_band_of_its_spin_eV": 0.0, "distance_to_the_valence_top_of_the_other_spin_eV": "over 3"}, "structure": {"cell": {"a": 4.127, "c": 7.238}, "sites": [["Eu", "1a", 0, 0, 0], ["Eu", "1b", 0.5, 0.5, 0.3911], ["Br", "1a", 0, 0, 0.5595], ["Cl", "1b", 0.5, 0.5, 0.857], ["F", "2c", 0.5, 0, 0.1982]], "relaxed_in": "r²SCAN", "starting_structure": "a calculated one, made by putting other elements into a structure from the Materials Project or the Crystallography Open Database and relaxing it with the learned potential PET-OMat"}, "ground_state": {"method": "r²SCAN", "program": "dft", "energy_above_hull_meV_per_atom": 6, "magnetic_order": "ferromagnetic", "kind_of_order_is_decided_in_this_method": false}, "notes_on_the_results": {"notes": ["Holes, whose edge lies at A: 140 mₑ in the ab plane and 1600 along c, with a harmonic mean of 200. Their density-of-states mass, that of one band with both spins which would hold as many carriers as all their valleys do, is 41.0 mₑ. At the edge's own wavevector, the next band of its spin lies 0.04 eV lower. Among the states within 0.1 eV of the edge, that vertical distance falls to zero. The other spin's edge lies about 4.51 eV lower.", "The gap of these bands, 1.15 eV, is well under HSE06's, 3.20, so their edges may be other states than the real ones, or have other shapes.", "The remaining notes are on the crystal's structure and ground state.", "The magnetic order is undecided, since the lowest states are too close to rank with confidence.", "The gap depends on the order: in r²SCAN and on the same k-points, another state, with opposed spins and no net moment, has a gap that is 0.15 eV wider."]}, "run_times": {"this_property": ["r²SCAN single point with band energies, 4 runs (6 atoms, 392 k-points, spin-polarised): from 28 s (bands at 1 k-point) to 52 s (bands at 73 k-points) on 4 vCPUs (Intel Xeon), summing to 2.8 min.", "r²SCAN single point with band energies, 2 runs (6 atoms, 392 k-points, bands at 320 k-points, spin-polarised): 11 to 13 s each on 16 vCPUs (AMD EPYC).", "BoltzTraP2, band interpolation and Boltzmann transport (6 atoms, 16 bands, 150 irreducible k-points): 9 s on 4 vCPUs (AMD EPYC).", "Together these used 18 vCPU-minutes."]}}